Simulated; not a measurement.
{"formula": "Ca2MgZn5", "space_group": "Cmcm", "property": "vacancy", "of": {"defect": "Ca vacancy", "site": ["Ca", "4a", 0, 0, 0], "charge": 0}, "method": {"name": "r²SCAN supercell, relaxed in a fixed cell", "program": "dft", "known_error": "In 25 pure metals the vacancy's energy was 0.3 eV from the measured one on average and up to 1.1 eV off; no alloy or metallic compound was checked, and of magnetic compounds only two oxides, whose O vacancies were 0.3 and 0.9 eV too high."}, "notes": ["It is in a supercell of 48 atoms that repeats every 9.3 Å.", "Its cell was run without spin, so no moment was looked for.", "In the compound the chemical potential of Ca is at most its element's, and wherever it is lower, the vacancy costs less by as much.", "An element's sites are numbered in the order in which the structure lists them."], "structure": {"cell": {"a": 4.39, "b": 16.286, "c": 9.298}, "sites": [["Ca", "4a", 0, 0, 0], ["Ca", "4c", 0, 0.2046, 0.25], ["Mg", "4c", 0, 0.5581, 0.25], ["Zn", "4c", 0, 0.3921, 0.25], ["Zn", "8f", 0, 0.184, 0.6119], ["Zn", "8f", 0, 0.3423, 0.5136]], "relaxed_in": "r²SCAN", "starting_structure": "a calculated one from the Alexandria database"}, "values": {"formation_energy_with_its_atom_put_in_its_element_eV": 1.27, "the_same_with_no_atom_moved_eV": 2.28, "element_as": "fcc Ca (space group Fm-3m)", "change_of_net_moment_muB": null}, "ground_state": {"method": "r²SCAN", "program": "dft", "energy_above_hull_meV_per_atom": 88, "magnetic_order": "none"}, "notes_on_the_results": {"notes": ["Of the sites that DFT relaxed, the cheapest is Ca1.", "Relaxing moves the nearest atoms: 10 Zn by between 0.83 Å inwards and 0.28 Å outwards; 4 Mg by 0.12 to 2.60 Å inwards. The distances that shorten by 0.4 Å or more, to under 3.6 Å, are 1 Mg–Zn from 4.69 to 2.88 Å, 1 Mg–Zn from 4.51 to 2.91 Å, 1 Mg–Mg from 5.02 to 3.19 Å, 1 Mg–Mg from 4.39 to 3.21 Å, 1 Mg–Zn from 4.28 to 3.01 Å, 1 Mg–Zn from 4.69 to 3.14 Å and 5 more, which may include new bonds.", "One Mg lies 7.0 Å away, about as far as the supercell reaches, yet its bond to one Ca, which is 5.8 Å from the defect, goes from 3.24 to 3.38 Å. So the distortion may be that of the defect and its copies together, and a lone one's may differ. A learned potential (PET-OMat) gave DFT its first guesses. It also pushed the atoms around this vacancy to look for other minima, and the lowest that it reached in that way led DFT to the form that counts. Such a search can miss a still lower one. Also relaxed: Ca1 from its first guess, 0.30 eV higher (its largest move is Zn's 1.11 Å and its shortest new contact is Mg–Zn at 3.13 Å); Ca2 from a pushed guess, 0.64 eV higher (its largest move is Zn's 1.21 Å and its shortest new contact is Zn–Zn at 2.70 Å); Ca2 from its first guess, 0.92 eV higher (its largest move is Mg's 0.75 Å and its shortest new contact is Mg–Mg at 3.26 Å). That comparison is only on the relaxation's coarser k-points."]}, "run_times": {"this_property": ["The learned potential PET-OMat, relaxations of a supercell with a vacancy (47 atoms, 2 defect positions): 46 s on 16 vCPUs (Intel Xeon).", "r²SCAN relaxation in a fixed cell, 7 runs (3×3×3 k-mesh): from 23 s (47 atoms, 5 steps) to 1.9 min (48 atoms, 5 steps) on 16 vCPUs, summing to 7.9 min.", "r²SCAN single point, 5 runs: from 13 s (47 atoms, 3×3×3 k-mesh) to 4.7 min (47 atoms, 160 k-points) on 16 vCPUs, summing to 9.4 min.", "r²SCAN single point (16 atoms, 81 k-points): 21 s on 4 vCPUs (Intel Xeon).", "Together these used 4.8 vCPU-hours.", "Its runs, timed or not, include those on the perfect crystal, but not any shared ones behind its element's energy."]}}